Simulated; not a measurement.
{"formula": "AgCuGa2Se4", "space_group": "I-4", "property": "electronic permittivity and Born charges", "method": {"name": "HSE06 perturbation theory, with the ions held, on the structure from r²SCAN", "program": "dft", "known_error": "In our tests of HSE06 on 19 crystals without moments, the electronic permittivity was typically 2% from the measured one, and at worst 35% too low."}, "notes": ["The indices and the reflectance, at normal incidence, hold well below the gap and above the vibrations, and the polarisability is by Clausius and Mossotti's relation. A single permittivity is a mean over directions, and the single index and the reflectance follow from the mean electronic permittivity. The principal indices are listed lowest first, and the birefringence is their spread.", "Tensors have x along a and y in the plane of a and b, and a Born tensor is that of the atom at its site's listed position, with a row for each direction of the field. An element's sites are numbered in the structure's order.", "The structure's stability wasn't tested in HSE06.", "The remaining notes are on the crystal's structure and ground state.", "r²SCAN puts Cu's and Ag's filled d levels too high, so such a compound's gap is typically 0.6 to 1.1 eV too narrow, and can close."], "caution": "Some of these results are doubtful; see the notes after them.", "structure": {"cell": {"a": 5.786, "c": 11.139}, "sites": [["Ag", "2a", 0, 0, 0], ["Cu", "2c", 0, 0.5, 0.25], ["Ga", "2b", 0, 0, 0.5], ["Ga", "2d", 0, 0.5, 0.75], ["Se", "8g", 0.2351, 0.2361, 0.3682]], "relaxed_in": "r²SCAN", "starting_structure": "a calculated one from the Materials Project"}, "values": {"electronic_permittivity": 7.42, "refractive_index": 2.72, "principal_refractive_indices": [2.723, 2.725, 2.725], "birefringence": 0.002, "reflectance_below_the_gap": 0.214, "electronic_polarisability_Å3_per_formula_unit": 30.3, "electronic_permittivity_tensor": [[7.43, 0, 0], [0, 7.43, 0], [0, 0, 7.41]], "born_charges_e": [{"site": "Ag", "mean": 1.07, "tensor": [[1.11, 0.03, 0], [-0.03, 1.11, 0], [0, 0, 1.0]]}, {"site": "Cu", "mean": 0.94, "tensor": [[1.01, -0.09, 0], [0.09, 1.01, 0], [0, 0, 0.79]]}, {"site": "Ga1", "mean": 2.72, "tensor": [[2.51, 0.34, 0], [-0.34, 2.51, 0], [0, 0, 3.13]]}, {"site": "Ga2", "mean": 2.74, "tensor": [[2.77, -0.3, 0], [0.3, 2.77, 0], [0, 0, 2.68]]}, {"site": "Se", "mean": -1.87, "tensor": [[-2.07, 0.03, 0.69], [0.02, -1.63, -0.02], [0.6, -0.03, -1.9]]}]}, "ground_state": {"method": "r²SCAN", "program": "dft", "energy_above_hull_meV_per_atom": 11, "magnetic_order": "none"}, "notes_on_the_results": {"notes": ["Where the gap without exact exchange is narrow or closed, as it is here, HSE06's electronic permittivity can be far off."]}, "run_times": {"this_property": ["HSE06 single point (8 atoms, 4×4×4 k-mesh): 59 s on 16 vCPUs (Intel Xeon).", "HSE06 DFPT permittivity and Born charges with their ground state (8 atoms, 4×4×4 k-mesh, 8×8×8 k-mesh for the field's response in a reduced basis, 2×2×2 k-mesh for the exact exchange in that response): 8.9 min on 32 vCPUs (AMD EPYC).", "Together these used 5.0 vCPU-hours."]}}